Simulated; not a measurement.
{"formula": "Ca5Sb3F", "space_group": "I4/mcm", "property": "Mössbauer parameters", "of": {"nucleus": "121Sb"}, "method": {"name": "r²SCAN+rVV10", "program": "dft", "known_error": "In our tests its isomer shifts missed 16 measured ones by 0.5 mm/s on average, and its quadrupole couplings missed 83 measured ones of various elements, three of them Sb's, by 10% in the median."}, "notes": ["The parameters are for atoms at rest. Velocities are for the γ ray of 37.13 keV. The coupling is eQVzz, for the ground level's tabulated quadrupole moment Q of −543 mb (Stone, IAEA, INDC(NDS)-0833, 2021). A site's number counts its element's sites in the structure's order.", "The isomer shift is against InSb, from the density at the nucleus by a straight line that is fitted to the measured shifts of 16 sites. In our tests that line put InSb itself at +0.47 mm/s, and not at zero. How well it ranks similar crystals hasn't been tested.", "Spin–orbit coupling is left out, which can move the gradients at and beside Sb. In our tests it moved some heavy elements' by next to nothing, and Bi's in Bi₂Se₃ by over half.", "The remaining notes are on the crystal's structure and ground state.", "Without spin–orbit coupling, a narrow gap in r²SCAN+rVV10 of a compound of Sb, Te, Hg or Tl can be too wide as well as too narrow.", "With spin–orbit coupling a gap in r²SCAN+rVV10 is usually too narrow, so it needn't be nearer the real one than the gap without."], "structure": {"cell": {"a": 8.442, "c": 13.827}, "sites": [["Ca", "4c", 0, 0, 0], ["Ca", "16l", 0.148, 0.648, 0.1411], ["Sb", "4a", 0, 0, 0.25], ["Sb", "8h", 0.3438, 0.8438, 0], ["F", "4b", 0, 0.5, 0.25]], "relaxed_in": "r²SCAN+rVV10", "starting_structure": "a guess, made by putting other elements into another crystal's structure, and relaxing or resizing it with learned potentials"}, "values": {"sites": {"Sb1": {"isomer_shift_mm_per_s": 1.33, "quadrupole_coupling_mm_per_s": 3.3, "Vzz_1e21_V_per_m2": -7.52, "asymmetry": 0, "Vzz_axis": "along c (towards a neighbouring Ca)"}, "Sb2": {"isomer_shift_mm_per_s": 1.6, "quadrupole_coupling_mm_per_s": 2.09, "Vzz_1e21_V_per_m2": -4.76, "asymmetry": 0.44, "Vzz_axis": "at right angles to c"}}, "mean_isomer_shift_mm_per_s": 1.51}, "ground_state": {"method": "r²SCAN+rVV10", "program": "dft", "energy_above_hull_meV_per_atom": 0, "magnetic_order": "none"}, "notes_on_the_results": {"notes": ["By Löwdin's projections, Sb1's valence shell holds 1.64 s and 4.30 p electrons, of which the p orbital along the axis of Vzz holds 1.46 electrons, and the two across it 1.42 each on average; Sb2's valence shell holds 1.54 s and 4.24 p electrons, of which the p orbital along the axis of Vzz holds 1.40 electrons, and the two across it 1.42 each on average. These counts move charge from anions to cations, so they compare only between sites with like neighbours, and to about 0.03 electron. In our tests an imbalance of under 0.2 electron followed the gradient poorly. In a few test crystals an s electron was worth about −19 mm/s of shift, and a p electron +1."]}, "run_times": {"this_property": ["r²SCAN+rVV10 single point with electric field gradients (18 atoms, 75 k-points): 28 s on 4 vCPUs (AMD EPYC).", "r²SCAN+rVV10 single point (18 atoms, 75 k-points): 50 s on 4 vCPUs (AMD EPYC).", "Together these used 5.2 vCPU-minutes."]}}